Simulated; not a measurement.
{"material": "CaSi₂ on Cd₂SeTe(001)", "family": "metallic compounds on III–V and II–VI semiconductors", "design": {"semiconductor": "Cd2SeTe", "face": "(001)", "contact": "CaSi2"}, "name": "CaSi₂ on Cd₂SeTe(001)", "semiconductor": "Cd2SeTe", "semiconductor_face": "(001)", "contact": "CaSi2", "contact_structure": "CaSi₂ type", "contact_space_group": "R-3m", "spin": "none, so any magnetic order is left out", "terminating_element": null, "segregated_element": null, "method": "Periodic cells of alternating semiconductor and contact, each with two interfaces and its own orientation of the contact, which takes the strain. The learned potential PET-MAD chose each cell's endings and arrangement. Our DFT code then relaxed all but the semiconductor's middle in r²SCAN (PAW, 480 eV). A barrier joins r²SCAN's Fermi level to the bulk's HSE06 band edges through the electrostatic potential in that middle, with spin–orbit coupling in the valence edge. It and the interface energy are means of the cell's two interfaces. The interface energy is against the bulk semiconductor and the strained contact, whose strain energy is the learned potential's, at the chemical potentials given, which are in the middle of any range that is left free, and against the pure element for any added atoms. That with no reservoir has each cell at the potentials that favour it least, of those that the two crystals allow with the difference between the two mixed elements held as given. A relaxation has settled once its forces are under 0.12 eV/Å and the next step promises under 0.03 eV, or once they are under 0.35 eV/Å and two steps have gained under 0.03 eV.", "check_against_measurements": {"summary": "This method failed its comparison with measurements on such contacts. Against 47 published barriers of cleanly laid contacts on III–V crystals, nearly all pure metals and two on an antimony-covered face, it was 0.30 eV off (root mean square), and 0.19 eV too low on average. The difference between two contacts on one crystal was 0.22 eV off, which is worse than the 0.17 eV of predicting none, though the difference between two semiconductors under one metal did beat that. These compounds, the ordered alloys and interface energies are unchecked. So these values are this method's, and aren't known to be a real contact's.", "properties": {}}, "notes": ["every interface is clean and at 0 K; the search lets the outer 3 to 4 Å of each crystal mix, which for a reactive metal can take up most or all of the contact, as that may be only 11 Å thick", "the search is short and can miss the lowest arrangement, and the barriers have no image lowering or band bending", "the k-mesh is shifted to leave out the zone's centre, so states at a band's very edge aren't sampled; a negative barrier means that the Fermi level lies in the band, and its size is rough", "VASP supplied the band edges' small steps from the k-mesh to the true extrema, and the spin–orbit shift", "the two mixed elements' chemical potentials differ as the energies of formation of CdSe and CdTe do, or as nearly as the contact allows", "Cd₂SeTe is an ordered crystal, which stands for the alloy with equal parts", "a parent compound's calculated gap is 0.2 to 0.4 eV too narrow, so this crystal's is probably narrower than the real alloy's", "the comparison with measurements above has no II–VI crystal; in a separate one, electron barriers on ZnS, ZnTe and CdTe were nearly 0.4 eV too low"], "caution": "Some of these results are doubtful; see the notes after them.", "electron_barrier_eV": -0.33, "hole_barrier_eV": 1.42, "hse06_band_gap_eV": 1.1, "interface_energy_J_per_m2": -1.17, "interface_energy_with_no_reservoir_J_per_m2": -0.21, "values_are": "means over the cells", "cells_without_a_result": 0, "barrier_standard_error_eV": 0.14, "barrier_standard_error_is": "from the 0.14 eV by which such a contact's cells usually scatter", "chemical_potentials_against_the_elements_eV": {"Cd": -0.55, "Se": -0.95, "Te": -0.55, "Ca": -0.65, "Si": -0.32}, "cells": [{"contact_face": "(0001)", "contact_strains_percent": [-1.3, -5.0], "area_angstrom2": 60.8, "formula": "Ca27Cd24Se16Si40Te13", "electron_barrier_eV": -0.33, "hole_barrier_eV": 1.42, "interface_energy_J_per_m2": -1.17, "rough_electron_barriers_at_the_semiconductors_upper_and_lower_faces_from_the_field_in_its_middle_eV": [-0.4, -0.26], "depth_of_the_deepest_atom_whose_bonding_differs_from_the_bulks_angstrom": 4.7, "k_mesh": [4, 4, 1], "largest_force_eV_per_angstrom": 0.043, "relaxation_settled": true, "thickest_mixed_layer_angstrom": 2.0, "contact_atoms": 67, "contact_atoms_over_3.6_angstrom_from_the_semiconductors": 55, "structure_from_the_learned_potential": {"lattice_angstrom": [[4.5, 4.501, 0.0], [-9.0, 4.501, 0.0], [-2.812, 3.075, 50.882]], "species": ["Si", "Si", "Si", "Si", "Si", "Si", "Si", "Si", "Si", "Si", "Ca", "Ca", "Ca", "Ca", "Ca", "Se", "Se", "Se", "Se", "Cd", "Cd", "Ca", "Cd", "Te", "Te", "Te", "Cd", "Cd", "Cd", "Se", "Se", "Se", "Cd", "Cd", "Cd", "Te", "Te", "Te", "Cd", "Cd", "Cd", "Se", "Se", "Se", "Cd", "Cd", "Cd", "Te", "Te", "Te", "Cd", "Cd", "Cd", "Se", "Se", "Se", "Cd", "Cd", "Cd", "Te", "Te", "Te", "Cd", "Cd", "Cd", "Ca", "Se", "Se", "Se", "Te", "Ca", "Ca", "Ca", "Ca", "Ca", "Si", "Si", "Si", "Si", "Si", "Si", "Si", "Si", "Si", "Si", "Ca", "Ca", "Ca", "Ca", "Ca", "Si", "Si", "Si", "Si", "Si", "Si", "Si", "Si", "Si", "Si", "Ca", "Ca", "Ca", "Ca", "Ca", "Si", "Si", "Si", "Si", "Si", "Si", "Si", "Si", "Si", "Si", "Ca", "Ca", "Ca", "Ca", "Ca"], "cartesian_positions_angstrom": [[-1.381, 4.445, -19.602], [-5.004, 3.545, -19.588], [-4.094, 7.137, -19.587], [2.227, 5.335, -19.579], [1.32, 1.731, -19.572], [-2.907, 2.939, -18.626], [0.698, 3.816, -18.61], [-2.023, 6.517, -18.604], [-5.596, 5.634, -18.577], [-0.182, 0.209, -18.582], [-5.014, 3.534, -16.479], [-1.345, 4.447, -16.438], [2.225, 5.346, -16.432], [-4.043, 7.129, -16.303], [1.277, 1.73, -16.296], [0.145, 6.038, -14.646], [-0.851, 2.455, -14.605], [2.9, 3.264, -14.584], [-6.907, 4.126, -14.412], [-3.282, 3.952, -13.79], [-2.352, 6.397, -12.82], [2.276, 5.292, -12.69], [-6.836, 6.087, -12.574], [-4.527, 2.338, -11.1], [-4.564, 6.783, -10.97], [-0.046, 2.244, -10.964], [-4.501, 4.518, -9.282], [-0.018, 4.594, -9.31], [0.013, 0.049, -9.196], [-6.733, 4.492, -7.79], [2.215, 4.51, -7.814], [-2.247, 4.505, -7.828], [-2.25, 6.751, -6.324], [-6.75, 6.751, -6.324], [-2.25, 2.25, -6.324], [0.0, 6.751, -4.631], [-4.5, 6.751, -4.631], [0.0, 2.25, -4.631], [-4.5, 4.501, -2.94], [0.0, 0.0, -2.94], [0.0, 4.501, -2.94], [-6.75, 4.501, -1.47], [2.25, 4.501, -1.47], [-2.25, 4.501, -1.47], [-2.25, 6.751, 0.0], [-6.75, 6.751, 0.0], [-2.25, 2.25, 0.0], [0.0, 6.751, 1.693], [-4.5, 6.751, 1.693], [0.0, 2.25, 1.693], [-4.5, 4.501, 3.384], [0.0, 0.0, 3.384], [0.0, 4.501, 3.384], [-6.75, 4.501, 4.854], [2.25, 4.501, 4.854], [-2.25, 4.501, 4.854], [-2.25, 6.751, 6.324], [-6.75, 6.751, 6.324], [-2.25, 2.25, 6.324], [0.034, 6.98, 8.018], [-4.578, 6.785, 8.118], [0.048, 2.41, 8.235], [3.669, 4.686, 9.682], [-0.049, 4.872, 9.764], [-3.791, 4.565, 9.889], [-6.782, 6.096, 10.651], [1.83, 5.184, 11.634], [-1.814, 4.455, 11.638], [-5.483, 3.895, 11.854], [-4.333, 7.579, 11.824], [-0.231, 6.141, 13.419], [-1.035, 2.395, 13.433], [-3.78, 5.244, 13.694], [2.521, 3.489, 13.925], [-7.309, 4.38, 14.025], [-3.13, 3.11, 15.654], [0.355, 4.071, 15.722], [-2.206, 6.71, 15.808], [-0.458, 0.527, 15.876], [-5.8, 5.895, 15.911], [-5.177, 3.753, 16.628], [1.905, 5.56, 16.646], [1.08, 2.045, 16.676], [-1.687, 4.618, 16.69], [-4.268, 7.432, 16.684], [2.615, 3.514, 18.78], [-7.277, 4.431, 18.772], [-0.133, 6.19, 18.765], [-1.015, 2.579, 18.773], [-3.721, 5.318, 18.783], [-2.188, 6.829, 20.939], [-3.092, 3.221, 20.935], [-0.38, 0.523, 20.941], [-5.785, 5.929, 20.946], [0.513, 4.123, 20.935], [2.6, 3.512, 21.925], [-7.298, 4.411, 21.927], [-0.103, 6.207, 21.922], [-1.002, 2.608, 21.921], [-3.698, 5.309, 21.924], [-2.18, 6.833, 24.095], [-3.08, 3.231, 24.093], [-0.38, 0.531, 24.094], [-5.78, 5.933, 24.096], [0.519, 4.131, 24.093], [-4.26, 7.455, 26.187], [-5.158, 3.855, 26.187], [2.041, 5.655, 26.185], [1.139, 2.053, 26.186], [-1.559, 4.757, 26.186], [2.657, 3.572, 27.04], [-7.241, 4.472, 27.041], [-0.04, 6.274, 27.042], [-0.942, 2.674, 27.039], [-3.64, 5.374, 27.044], [0.578, 4.197, 29.138], [-0.324, 0.596, 29.128], [-2.112, 6.892, 29.14], [-3.014, 3.296, 29.144], [-5.721, 5.993, 29.135]]}, "structure_relaxed_in_r2scan": {"lattice_angstrom": [[4.5, 4.501, 0.0], [-9.0, 4.501, 0.0], [-2.834, 3.102, 50.878]], "species": ["Si", "Si", "Si", "Si", "Si", "Si", "Si", "Si", "Si", "Si", "Ca", "Ca", "Ca", "Ca", "Ca", "Se", "Se", "Se", "Se", "Cd", "Cd", "Ca", "Cd", "Te", "Te", "Te", "Cd", "Cd", "Cd", "Se", "Se", "Se", "Cd", "Cd", "Cd", "Te", "Te", "Te", "Cd", "Cd", "Cd", "Se", "Se", "Se", "Cd", "Cd", "Cd", "Te", "Te", "Te", "Cd", "Cd", "Cd", "Se", "Se", "Se", "Cd", "Cd", "Cd", "Te", "Te", "Te", "Cd", "Cd", "Cd", "Ca", "Se", "Se", "Se", "Te", "Ca", "Ca", "Ca", "Ca", "Ca", "Si", "Si", "Si", "Si", "Si", "Si", "Si", "Si", "Si", "Si", "Ca", "Ca", "Ca", "Ca", "Ca", "Si", "Si", "Si", "Si", "Si", "Si", "Si", "Si", "Si", "Si", "Ca", "Ca", "Ca", "Ca", "Ca", "Si", "Si", "Si", "Si", "Si", "Si", "Si", "Si", "Si", "Si", "Ca", "Ca", "Ca", "Ca", "Ca"], "cartesian_positions_angstrom": [[-1.358, 4.462, -19.579], [-4.986, 3.559, -19.571], [-4.072, 7.157, -19.564], [2.247, 5.358, -19.542], [1.344, 1.749, -19.533], [-2.891, 2.962, -18.613], [0.717, 3.832, -18.585], [-2.008, 6.526, -18.602], [-5.568, 5.646, -18.568], [-0.163, 0.221, -18.56], [-4.999, 3.541, -16.502], [-1.34, 4.451, -16.428], [2.238, 5.356, -16.42], [-4.027, 7.164, -16.312], [1.302, 1.746, -16.283], [0.135, 6.05, -14.657], [-0.818, 2.459, -14.616], [2.926, 3.283, -14.578], [-6.863, 4.151, -14.398], [-3.416, 3.984, -13.711], [-2.352, 6.4, -12.874], [2.28, 5.34, -12.743], [-6.886, 6.147, -12.598], [-4.546, 2.306, -11.07], [-4.572, 6.767, -10.965], [-0.062, 2.235, -10.918], [-4.501, 4.511, -9.282], [-0.01, 4.576, -9.278], [0.02, 0.012, -9.198], [-6.729, 4.49, -7.769], [2.227, 4.506, -7.786], [-2.25, 4.501, -7.803], [-2.25, 6.751, -6.324], [-6.75, 6.751, -6.324], [-2.25, 2.25, -6.324], [0.0, 6.751, -4.631], [-4.5, 6.751, -4.631], [0.0, 2.25, -4.631], [-4.5, 4.501, -2.94], [0.0, 0.0, -2.94], [0.0, 4.501, -2.94], [-6.75, 4.501, -1.47], [2.25, 4.501, -1.47], [-2.25, 4.501, -1.47], [-2.25, 6.751, 0.0], [-6.75, 6.751, 0.0], [-2.25, 2.25, 0.0], [0.0, 6.751, 1.693], [-4.5, 6.751, 1.693], [0.0, 2.25, 1.693], [-4.5, 4.501, 3.384], [0.0, 0.0, 3.384], [0.0, 4.501, 3.384], [-6.75, 4.501, 4.854], [2.25, 4.501, 4.854], [-2.25, 4.501, 4.854], [-2.25, 6.751, 6.324], [-6.75, 6.751, 6.324], [-2.25, 2.25, 6.324], [0.03, 6.765, 8.042], [-4.465, 6.415, 7.997], [-0.021, 2.155, 8.074], [3.258, 4.334, 9.141], [0.625, 4.591, 9.792], [-3.63, 4.222, 9.903], [-6.727, 6.0, 10.17], [1.806, 5.579, 12.142], [-1.589, 4.606, 11.498], [-5.546, 3.979, 11.817], [-4.508, 7.745, 11.69], [-0.316, 6.306, 13.577], [-1.145, 2.704, 13.624], [-3.757, 5.379, 13.419], [2.549, 3.676, 13.971], [-7.366, 4.415, 13.947], [-3.184, 3.303, 15.748], [0.384, 4.163, 15.851], [-2.285, 6.813, 15.841], [-0.44, 0.655, 15.926], [-5.826, 5.975, 15.851], [-5.256, 3.859, 16.705], [1.912, 5.718, 16.691], [1.107, 2.126, 16.799], [-1.682, 4.754, 16.781], [-4.342, 7.518, 16.739], [2.597, 3.625, 18.837], [-7.302, 4.5, 18.822], [-0.128, 6.279, 18.824], [-1.006, 2.682, 18.816], [-3.736, 5.39, 18.813], [-2.198, 6.891, 20.981], [-3.098, 3.288, 20.977], [-0.392, 0.594, 20.989], [-5.791, 5.994, 20.987], [0.504, 4.195, 20.986], [2.587, 3.57, 21.957], [-7.311, 4.468, 21.955], [-0.116, 6.27, 21.956], [-1.016, 2.671, 21.955], [-3.711, 5.365, 21.954], [-2.196, 6.878, 24.116], [-3.093, 3.276, 24.113], [-0.395, 0.576, 24.115], [-5.793, 5.976, 24.115], [0.504, 4.176, 24.116], [-4.266, 7.493, 26.194], [-5.162, 3.896, 26.191], [2.035, 5.694, 26.193], [1.135, 2.09, 26.192], [-1.564, 4.798, 26.191], [2.652, 3.611, 27.074], [-7.242, 4.51, 27.075], [-0.043, 6.318, 27.076], [-0.946, 2.717, 27.07], [-3.641, 5.414, 27.078], [0.578, 4.242, 29.158], [-0.321, 0.638, 29.138], [-2.105, 6.936, 29.171], [-3.01, 3.342, 29.173], [-5.716, 6.034, 29.154]]}}], "notes_on_the_results": {"notes": ["in cell 1 the two interfaces together are rich in the semiconductor's anions, as the search could choose among a face's endings and add atoms; a real contact with fewer to draw on could have another barrier", "at electron barriers under 0.14 eV the Fermi level is inside r²SCAN's own conduction band, whose electrons may hold the barrier up", "in its cell the two crystals have mixed, so the interface isn't abrupt: the barrier there is that of the mixed layer found, and not of the contact's own crystal and face, and the interface energy includes the heat of that reaction, as far as this thin cell and short search let it go", "the search could add or remove atoms at the chemical potentials given, as if from a reservoir, and the interface energy includes what that gained; had the two crystals been their only source, with pure elements left over or the alloy's proportions shifted, the same cells would give −0.21 J/m², or less if those elements reacted in turn", "along (001) this ordered alloy is a stack of pure planes, and the search tried only three of each face's four endings, so which parent compound's layer meets the contact, and a surplus of up to a plane, may come from that limit or from only a slight preference"]}, "run_times": ["structure search with the learned potential PET-MAD (120 atoms): 938 s on 16 vCPUs (AMD EPYC).", "r²SCAN relaxation in our DFT code (120 atoms): 283 s on 16 vCPUs (AMD EPYC).", "r²SCAN single point in our DFT code (120 atoms): 847 s on 16 vCPUs (AMD EPYC)."]}